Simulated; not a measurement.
{"formula": "Ba2In4GaGe3", "space_group": "P-4m2", "property": "plasma frequency and Fermi velocity", "method": {"name": "r²SCAN", "program": "The DFT code and BoltzTraP2 26.3.1", "known_error": "In our tests on 28 metals, its plasma frequencies missed the measured ones by 13% in the median and were mostly too high, most of all in the magnets Fe and FeSn, at 1.7 and 2.6 times the measured."}, "notes": ["BoltzTraP2 interpolated the bands from 495 irreducible k-points. The sums over the Fermi surface are at 300 K, without spin–orbit coupling. The plasma frequency is Drude's, unscreened. All electrons are taken to have one mean free path λ, which isn't calculated. Correlations that make electrons heavier are left out."], "structure": {"cell": {"a": 5.04, "c": 10.654}, "sites": [["Ba", "2g", 0, 0.5, 0.2623], ["In", "1a", 0, 0, 0], ["In", "1b", 0.5, 0.5, 0], ["In", "2g", 0, 0.5, 0.62], ["Ga", "1c", 0.5, 0.5, 0.5], ["Ge", "1d", 0, 0, 0.5], ["Ge", "2g", 0, 0.5, 0.8761]], "relaxed_in": "r²SCAN", "starting_structure": "a calculated one from the Alexandria database"}, "values": {"plasma_frequency_eV": 4.62, "rms_fermi_velocity_1e5_m_per_s": 9.02, "resistivity_times_mean_free_path_1e-16_ohm_m2": 22.4, "lowest_plasma_frequency_eV": 0.85, "highest_plasma_frequency_eV": 5.63, "resistivity_times_mean_free_path_along_best_axis_1e-16_ohm_m2": 15.2, "resistivity_times_mean_free_path_along_worst_axis_1e-16_ohm_m2": 335}, "ground_state": {"method": "r²SCAN", "program": "dft", "energy_above_hull_meV_per_atom": 67, "magnetic_order": "none"}, "notes_on_the_results": {"notes": ["The plasma frequency is 5.63 eV in the ab plane and 0.85 along c, with a root mean square of 4.62. On their own k-mesh, these sums have 0.27 states per eV and atom at the Fermi level.", "The resistivity times λ is 15.2 × 10⁻¹⁶ Ω m² in the ab plane and 335 along c, with a harmonic mean of 22.4."]}, "run_times": {"this_property": ["r²SCAN single point with band energies (10 atoms, 192 k-points, bands at 40 k-points): 30 s on 4 vCPUs (Intel Xeon).", "r²SCAN single point with band energies, 6 runs (10 atoms, 192 k-points): from 14 s (bands at 90 k-points) to 36 s (bands at 320 k-points) on 16 vCPUs (AMD EPYC), summing to 2.2 min.", "BoltzTraP2, band interpolation and Boltzmann transport, 4 runs (10 atoms, 5 bands): from 5 s (40 irreducible k-points) to 7 s (495 irreducible k-points) on 4 vCPUs (AMD EPYC), summing to 24 s.", "Together these used 39 vCPU-minutes."]}}